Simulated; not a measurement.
{"formula": "K2HfWO6", "space_group": "Fm-3m", "property": "relaxed structure and formation energy", "method": {"name": "r²SCAN", "program": "dft", "known_error": "On oxides and halides in our tests, it missed measured formation enthalpies by 0.07 eV per atom and volumes by 1% on average. Its competing phases and elements may have used any of our builds. Put on one zero, their energies agreed within 0.13 meV per atom in nine of ten, but about one magnetic run in fifty ended in another state."}, "notes": ["A learned potential took the relaxation's first steps, and DFT finished it. No distortion of lower symmetry was looked for, except any that an order of spins or orbitals brings, so the crystal may be unstable against one.", "The values with spin–orbit coupling rest on a further run, with no atom moved. All the others leave it out.", "The hull is built from a list of measured and predicted phases of these elements, in the same method. Most of those were relaxed by a learned potential and then loosely by DFT, which in a few left the potential's cell as it was.", "In our tests the cohesive energies of 22 transition metals missed by 0.4 eV per atom on average, and a compound carries its elements' errors in proportion.", "The formation energy is relative to bcc K, hcp Hf, bcc W and O₂ molecules.", "Our list of phases has no other structure of this formula, so none was compared.", "The gap in r²SCAN is typically 20 to 30% too narrow, by our tests.", "With spin–orbit coupling a gap in r²SCAN is usually too narrow, so it needn't be nearer the real one than the gap without."], "structure": {"cell": {"a": 8.026}, "sites": [["K", "8c", 0.25, 0.25, 0.25], ["Hf", "4a", 0, 0, 0], ["W", "4b", 0.5, 0.5, 0.5], ["O", "24e", 0.2601, 0, 0]], "relaxed_in": "r²SCAN", "before_relaxation": {"source": "a calculated one from the Alexandria database", "space_group": "Fm-3m", "cell": {"a": 8.119}, "sites": [["K", "8c", 0.25, 0.25, 0.25], ["Hf", "4a", 0, 0, 0], ["W", "4b", 0.5, 0.5, 0.5], ["O", "24e", 0.2584, 0, 0]]}}, "values": {"formation_energy_eV_per_atom": -2.789, "energy_above_hull_meV_per_atom": 12, "cohesive_energy_eV_per_atom": 6.1, "band_gap_eV": 2.48, "gap_is_direct": true, "least_direct_gap_eV": 2.48, "density_g_per_cm3": 6.89, "volume_Å3_per_atom": 12.92, "magnetic_order": "none", "formation_energy_with_spin_orbit_eV_per_atom": -2.782, "band_gap_with_spin_orbit_eV": 2.33, "least_direct_gap_with_spin_orbit_eV": 2.33, "dimensions_of_bonding": 3, "is_polar": false, "nearest_neighbours_Å": {"W–O": 1.93, "Hf–O": 2.09, "K–O": 2.84}, "neighbours": {"K": "12 O at 2.84 Å [KO₁₂ cuboctahedron]", "Hf": "6 O at 2.09 Å [HfO₆ octahedron]", "W": "6 O at 1.93 Å [WO₆ octahedron]", "O": "1 W at 1.93 Å, 1 Hf at 2.09 Å (W–O–Hf 180°) and 4 K at 2.84 Å"}, "shortest_distances_of_other_pairs_Å": {"K–Hf": 3.48, "K–W": 3.48}, "lowest_mixture_of_other_formulas": [{"formula": "K2WO4", "space_group": "C2/m", "share_of_atoms": 0.7, "formation_energy_eV_per_atom": -2.372, "structure_is_from": "the Materials Project"}, {"formula": "HfO2", "space_group": "P2_1/c", "share_of_atoms": 0.3, "formation_energy_eV_per_atom": -3.802, "structure_is_from": "the Materials Project"}], "energy_above_that_mixture_meV_per_atom": 12}, "notes_on_the_results": {"notes": ["Through its 6 O, Hf shares corners with 6 W. Through its 6 O, W shares corners with 6 Hf. That count leaves out K.", "No moments survive from a start with parallel spins.", "The band gap is direct, at Γ."]}, "run_times": {"relaxation_and_ground_state": ["The learned potential PET-MAD, first guess at the structure, which DFT may not use (10 atoms): 10 s on 4 vCPUs (Intel Xeon).", "r²SCAN single point, 3 runs (10 atoms): from 4 s (4×4×4 k-mesh) to 9 s (4×4×4 k-mesh, spin-polarised) on 4 vCPUs (Intel Xeon), summing to 19 s.", "r²SCAN relaxation (10 atoms, 4×4×4 k-mesh, 5 steps): 8 s on 4 vCPUs (Intel Xeon).", "r²SCAN single point with band energies, 2 runs (10 atoms, 4×4×4 k-mesh): 5 s (bands at 2 k-points) and 10 s (bands at 32 k-points) on 4 vCPUs (Intel Xeon).", "r²SCAN+SOC single point with band energies (10 atoms, 4×4×4 k-mesh, bands at 5 k-points): 8 s on 4 vCPUs (Intel Xeon).", "r²SCAN+SOC single point with band energies (10 atoms, 4×4×4 k-mesh, with a search for the band edges over many further k-points): 6 s on 16 vCPUs (Intel Xeon).", "Together these used 5.6 vCPU-minutes."]}}